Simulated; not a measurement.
{"formula": "Na2CaUS4", "space_group": "I-4m2", "property": "band gap", "method": {"name": "HSE06, without phonons or spin–orbit coupling", "program": "dft", "known_error": "We have no test on such magnets, and in our tests on four magnetic dioxides of actinides HSE06 missed the measured gap by 0.3 eV on average."}, "notes": ["Whether the gap is direct is judged in the zone of the magnetic cell, which is 4 times as large as the crystal's primitive cell and folds its bands.", "HSE06 with spin–orbit coupling isn't set up here for magnets.", "Spin–orbit coupling, which is left out, splits a partly filled f shell, and may change this gap markedly.", "The remaining notes are on the crystal's structure and ground state.", "A partly filled 5f shell has several states in r²SCAN, and a calculation can end in one that is up to 0.1 eV per atom above the lowest, with another gap and another ranking of the magnetic orders.", "The ground state's moments on uranium are the spins alone, without the orbital moments that spin–orbit coupling brings. The real moments on uranium, and their order, may be quite different, or they may vanish.", "r²SCAN puts the filled 5f levels of uranium too high and the empty ones too low, so the real gap may be much wider than r²SCAN's.", "r²SCAN can choose the wrong magnetic order, or give one to a crystal that really has none."], "caution": "The crystal's structure or ground state is in some doubt; see the notes after the results.", "values": {"band_gap_eV": 2.46, "gap_type": "indirect", "least_direct_gap_eV": 2.71, "band_gap_with_spin_orbit_eV": null}, "structure": {"cell": {"a": 5.624, "c": 11.626}, "sites": [["Na", "2a", 0, 0, 0], ["Na", "2c", 0, 0.5, 0.25], ["Ca", "2b", 0, 0, 0.5], ["U", "2d", 0, 0.5, 0.75], ["S", "4e", 0, 0, 0.257], ["S", "4f", 0, 0.5, 0.5233]], "relaxed_in": "r²SCAN", "starting_structure": "a calculated one from the Alexandria database"}, "ground_state": {"method": "r²SCAN", "program": "dft", "energy_above_hull_meV_per_atom": 29, "band_gap_eV": 0.63, "band_gap_with_spin_orbit_eV": 0.46, "magnetic_order": "antiferromagnetic", "kind_of_order_is_decided_in_this_method": false}, "notes_on_the_results": {"notes": ["The remaining notes are on the crystal's structure and ground state.", "The ground state's band edges weren't searched for again with spin–orbit coupling, so its gap with that may be too wide.", "Its orders lie further apart than couplings of spins could put them, mostly by their fillings of the 5f orbitals, so the order is in doubt."]}, "run_times": {"this_property": ["HSE06 single point with band energies, 2 runs (32 atoms, 10 k-points, bands at 7 k-points, spin-polarised): 24 to 27 min each on 32 vCPUs (Intel Xeon).", "PBEsol+U single point, 2 runs (32 atoms, 9 k-points, spin-polarised): 75 s to 16 min each on 4 vCPUs (Intel Xeon).", "PBEsol+U search for the lowest filling of the orbitals (32 atoms, 9 k-points, spin-polarised, light settings): 19 min on 4 vCPUs (Intel Xeon).", "Together these used 29 vCPU-hours."]}}